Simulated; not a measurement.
{"formula": "CsMg4Pb2", "space_group": "R-3m", "property": "orbital make-up of the electronic states", "method": {"name": "r²SCAN, with Löwdin's projections of the states", "program": "our DFT code", "known_error": "In our tests on 61 crystals, our DFT code and VASP agreed within 0.05 eV on a centre and 1 point on a share nine times in ten, but another choice of orbitals often changes a share by 10 to 60% of itself, and typically moves a centre by 0.1 eV, or by 0.3 for an early metal's d and 0.7 for a metal's p."}, "notes": ["Our DFT code projects the states on free atoms' orbitals, made orthogonal by Löwdin's method, and our own script averages over energy, so counts and shares are approximate.", "A shell's centre is the mean energy of the middle 80% of its filled states, over all its element's atoms, and its marks are the means around their 10% and 90% points. Its count includes its share of the bonds, so a formally empty shell has one too.", "Energies are from the Fermi level, and states are counted down to −17 eV. A shell may have gaps between its marks, so its centre is a mean and needn't be a level. Weight in a distant band can pull a mark far out, and the centre too.", "Densities of states are of both spins, and are converged to about 5%, except beside narrow peaks and in dips. Those at the Fermi level are averaged over about 0.1 eV, so beside a steep edge they take in its tail.", "The empty d shell of Cs isn't projected on, though those of Ca, Sr and Ba are. So the other atoms' figures take in part of that weight, and can read up to about a fifth higher than they would beside one of those three.", "These states are calculated without spin–orbit coupling, which would split Cs 5p and Pb 6p."], "caution": "Some of these results are doubtful; see the notes after them.", "structure": {"cell": {"a": 5.016, "c": 30.781}, "sites": [["Cs", "3a", 0, 0, 0], ["Mg", "6c", 0, 0, 0.1441], ["Mg", "6c", 0, 0, 0.4479], ["Pb", "6c", 0, 0, 0.2418]], "relaxed_in": "r²SCAN", "starting_structure": "a calculated one from the Alexandria database"}, "values": {"filled_shells": {"Cs 5p": {"electrons_per_atom": 6.0, "centre_eV": -10.16, "lower_mark_eV": -10.3, "upper_mark_eV": -9.8}, "Pb 6s": {"electrons_per_atom": 1.8, "centre_eV": -8.8, "lower_mark_eV": -9.7, "upper_mark_eV": -5.5}, "Pb 6p": {"electrons_per_atom": 4.1, "centre_eV": -2.09, "lower_mark_eV": -4.3, "upper_mark_eV": -0.8}}, "states_at_the_fermi_level_per_eV_per_atom": 0.3, "mean_states_per_eV_per_atom_in_ranges_from_the_fermi_level": {"−1.5 to 0 eV": 0.4, "−0.3 to 0 eV": 0.33, "0 to 0.3 eV": 0.26, "0 to 1.5 eV": 0.38}, "shares_at_the_fermi_level_percent": {"Pb 6p": 38, "Pb 6s": 1, "the rest": 61}, "states_at_the_fermi_level_per_eV_per_atom_of_its_element": {"Pb 6s": 0.008, "Pb 6p": 0.4}}, "ground_state": {"method": "r²SCAN", "program": "our DFT code", "energy_above_hull_meV_per_atom": 19, "magnetic_order": "none"}, "notes_on_the_results": {"notes": ["Within 1.5 eV of the Fermi level the density of states, per eV and atom and averaged over about 0.1 eV, is highest (0.73) at −1.20 eV. It stays above half of that from −1.98 to −0.98 eV, which reaches beyond those 1.5 eV. Within 1.5 eV of the Fermi level it is lowest (0.16) at −0.60 eV.", "The rest of the states lies in shells that aren't named, such as most elements' outer s, or in no orbital, as between the atoms. At the Fermi level it is so large that the named shells are a poor description. Most metals' empty p shells aren't projected on, so their neighbours' counts and shares take in part of that weight."]}, "run_times": {"this_property": ["Our DFT code, r²SCAN single point with density of states (7 atoms, 8×8×8 k-mesh, 15×15×15 k-mesh for the density of states): 25 s on 16 vCPUs (Intel Xeon)."]}}